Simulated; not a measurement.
{"formula": "MgMnCu4Zn2", "space_group": "P4/mmm", "property": "relaxed structure and formation energy", "method": {"name": "r²SCAN", "program": "dft", "known_error": "On magnetic metals in our tests, it missed measured formation enthalpies by 0.08 eV per atom and volumes by 2% on average. Its competing phases and elements may have used any of our builds. Put on one zero, their energies agreed within 0.13 meV per atom in nine of ten, but about one magnetic run in fifty ended in another state."}, "notes": ["A learned potential took the relaxation's first steps, and DFT finished it. No distortion of lower symmetry was looked for, except any that an order of spins or orbitals brings, so the crystal may be unstable against one.", "The hull is built from a list of measured and predicted phases of these elements, in the same method. Most of those were relaxed by a learned potential and then loosely by DFT, which in a few left the potential's cell as it was.", "In our tests the cohesive energies of 22 transition metals missed by 0.4 eV per atom on average, and a compound carries its elements' errors in proportion.", "The states at the Fermi level are averaged over about 0.1 eV.", "A label such as Zn1 counts that element's sites, in the structure's order.", "Our list of phases has no other structure of this formula, so none was compared.", "r²SCAN can give a metal moments that are too large, or that the real one lacks, and can choose the wrong order."], "structure": {"cell": {"a": 4.2, "c": 5.975}, "sites": [["Mg", "1a", 0, 0, 0], ["Mn", "1d", 0.5, 0.5, 0.5], ["Cu", "4i", 0, 0.5, 0.2583], ["Zn", "1b", 0, 0, 0.5], ["Zn", "1c", 0.5, 0.5, 0]], "relaxed_in": "r²SCAN", "before_relaxation": {"source": "a calculated one from the Open Quantum Materials Database", "space_group": "P4/mmm", "cell": {"a": 4.217, "c": 5.95}, "sites": [["Mg", "1a", 0, 0, 0], ["Mn", "1d", 0.5, 0.5, 0.5], ["Cu", "4i", 0, 0.5, 0.2603], ["Zn", "1b", 0, 0, 0.5], ["Zn", "1c", 0.5, 0.5, 0]]}}, "values": {"formation_energy_eV_per_atom": -0.083, "energy_above_hull_meV_per_atom": 53, "cohesive_energy_eV_per_atom": 3.02, "band_gap_eV": 0.0, "states_at_fermi_level_per_eV_per_atom": 0.32, "unenhanced_sommerfeld_coefficient_mJ_per_K2_per_mol_of_atoms": 0.75, "density_g_per_cm3": 7.31, "volume_Å3_per_atom": 13.17, "magnetic_order": "antiferromagnetic", "kind_of_order_is_decided_in_this_method": true, "net_moment_μB_per_formula_unit": 0.0, "dimensions_of_bonding": 3, "is_polar": false, "nearest_neighbours_Å": {"Cu–Zn": 2.55, "Mn–Cu": 2.55, "Mg–Cu": 2.61}, "neighbours": {"Mg": "8 Cu at 2.61 Å and 6 Zn (4 at 2.97 and 2 at 2.99 Å)", "Mn": "8 Cu at 2.55 Å and 6 Zn (4 at 2.97 and 2 at 2.99 Å)", "Cu": "2 Mn at 2.55 Å, 4 Zn (2 at 2.55 and 2 at 2.61 Å), 2 Mg at 2.61 Å and 5 Cu (1 at 2.89 and 4 at 2.97 Å)", "Zn1": "8 Cu at 2.55 Å, 4 Mn at 2.97 Å and 2 Mg at 2.99 Å", "Zn2": "8 Cu at 2.61 Å, 4 Mg at 2.97 Å and 2 Mn at 2.99 Å"}, "lowest_mixture_of_other_formulas": [{"formula": "Cu3Zn", "space_group": "Pm-3m", "share_of_atoms": 0.395, "formation_energy_eV_per_atom": -0.076, "structure_is_by_analogy": true}, {"formula": "MgCuZn", "space_group": "Imma", "share_of_atoms": 0.375, "formation_energy_eV_per_atom": -0.208, "structure_is_from": "the Materials Project"}, {"formula": "Mn2Cu", "space_group": "I4/mmm", "share_of_atoms": 0.188, "formation_energy_eV_per_atom": -0.118, "structure_is_from": "our own calculations"}, {"formula": "Cu5Zn8", "space_group": "I-43m", "share_of_atoms": 0.043, "formation_energy_eV_per_atom": -0.126, "structure_is_from": "the Materials Project"}], "energy_above_that_mixture_meV_per_atom": 53}, "notes_on_the_results": {"notes": ["The formation energy is relative to hcp Mg, antiferromagnetic δ-Mn (lower in r²SCAN than its usual form), fcc Cu and hcp Zn."]}, "run_times": {"relaxation_and_ground_state": ["The learned potential PET-OMat, first guess at the structure, which DFT may not use (8 atoms): 9 s on 4 vCPUs (AMD EPYC).", "r²SCAN single point, 9 runs (spin-polarised): from 11 s (8 atoms, 96 k-points) to 46 s (8 atoms, 864 k-points) on 4 vCPUs (Intel Xeon), summing to 3.5 min.", "r²SCAN single point, 3 runs (16 atoms, spin-polarised): from 12 s (144 k-points, light settings) to 19 s (432 k-points) on 16 vCPUs (Intel Xeon), summing to 46 s.", "r²SCAN relaxation, 2 runs (8 atoms, spin-polarised, 5 steps): 8 s (392 k-points) and 17 s (810 k-points) on 16 vCPUs (Intel Xeon).", "r²SCAN single point with band energies (16 atoms, 432 k-points, bands at 121 k-points, spin-polarised): 52 s on 16 vCPUs (Intel Xeon).", "Together these used 47 vCPU-minutes."]}}